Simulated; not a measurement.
{"formula": "Dy3Ni6Al2", "space_group": "Im-3m", "property": "Bader charges", "method": {"name": "r²SCAN, with Bader's analysis of the density", "program": "our DFT code", "known_error": "In our tests on ten compounds of lanthanides with 4f in the core, our DFT code's charge on the lanthanide was 0.03 to 0.08 e higher than VASP's, and no other element's differed by more."}, "notes": ["A Bader charge is not an oxidation state: in a salt it's usually smaller, and in an alloy it also counts how the atoms share the space.", "Our own script averages the atoms' charges, and gives any maximum of the density on a bond between two like atoms of a non-metal or metalloid to those atoms.", "Electrons between the atoms, as in an electride, count as an atom's unless the density has a maximum there.", "The remaining notes are on the crystal's structure and ground state.", "Dy is calculated as trivalent, with its 4f electrons held in the core, so their moment and levels are left out. Its PAW file is pslibrary's, regenerated with an added f projector that was set by agreement with VASP."], "values": {"mean_charges_e": {"Dy": 1.29, "Ni": -1.03, "Al": 1.16}, "mean_basin_volumes_Å3": {"Dy": 18.0, "Ni": 16.2, "Al": 10.9}, "electrons_outside_the_atoms_per_formula_unit": 0.02}, "structure": {"cell": {"a": 8.849}, "sites": [["Dy", "12e", 0.2942, 0, 0], ["Ni", "24h", 0, 0.334, 0.334], ["Al", "8c", 0.25, 0.25, 0.25]], "relaxed_in": "r²SCAN", "starting_structure": "a measured one from the Crystallography Open Database"}, "ground_state": {"method": "r²SCAN", "program": "our DFT code", "energy_above_hull_meV_per_atom": 0, "magnetic_order_without_4f_moments": "none"}, "notes_on_the_results": {"notes": ["The density has maxima away from the nuclei, whose 0.02 electrons per formula unit belong to no atom."]}, "run_times": {"this_property": ["Our DFT code, r²SCAN single point with Bader charges (22 atoms, 7×7×7 k-mesh): 74 s on 4 vCPUs (AMD EPYC)."]}}